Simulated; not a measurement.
{"formula": "GaS", "space_group": "P6_3/mmc", "property": "relaxed structure and ground state", "method": {"name": "BLYP", "program": "dft", "in_general": "The crystal is relaxed with density functional theory in a plane-wave PAW code, using BLYP, a GGA functional, with spin. DFT starts from a learned potential's guess (PET-MAD or PET-OMat) where that lies near the starting structure, and from the starting structure too where the guess goes far. A few collinear magnetic orders are tried wherever a moment survives, and the relaxation keeps the starting symmetry unless such an order lowers it. All this is at 0 K, for perfectly ordered crystals, without zero-point energy, spin–orbit coupling, a Hubbard U or long-range dispersion forces."}, "caution": "Some of these results are doubtful; see the notes after them.", "structure": {"cell": {"a": 3.721, "c": 25.273}, "sites": [["Ga", "4f", "1/3", "2/3", 0.2004], ["S", "4f", "1/3", "2/3", 0.6582]], "relaxed_in": "BLYP", "starting_structure": "a measured one from the Crystallography Open Database", "before_relaxation": {"space_group": "P6_3/mmc", "cell": {"a": 3.585, "c": 15.5}, "sites": [["Ga", "4f", "1/3", "2/3", 0.17], ["S", "4f", "1/3", "2/3", 0.6]]}}, "values": {"volume_Å3_per_atom": 37.89, "density_g_per_cm3": 2.23, "formation_energy_eV_per_atom": -0.691, "band_gap_eV": 1.78, "least_direct_gap_eV": 1.9, "magnetic_order": "none"}, "measured": ["The calculation began from the structure of COD 9008966 (Wyckoff, Crystal Structures, volume 1, 1963)."], "notes_on_the_results": {"notes": ["Relaxed GaS: space group P6_3/mmc, 8 atoms in the primitive cell, 37.89 Å³ per atom, 2.23 g/cm³", "Neighbours: Ga has 3 S at 2.40 Å and 1 Ga at 2.51 Å [GaS₃, with angles of 102°]. S has 3 Ga at 2.40 Å.", "The strongest bonds, judged by their lengths, form layers.", "DFT ends in this structure from a learned potential's guess, which lay near the starting structure.", "Formation energy: −0.691 eV per atom, from α-Ga (space group Cmce) and orthorhombic S₈ (space group Fddd).", "Magnetism: no moments survive from a start with parallel spins.", "Band gap (BLYP): 1.78 eV, indirect, from a point near k = (0.09, 0.09, 0) to Γ. The least direct gap is 1.90 eV, at Γ. Here k is in the reciprocal axes of the conventional cell."], "on_the_method": {"caveats": ["Its layers, chains or molecules are all but unbound in this functional, so its volume probably depends on where the relaxation stopped."]}}, "run_times": {"this_calculation": ["BLYP single point (8 atoms, 98 k-points, spin-polarised): 5 s on 4 vCPUs (Intel Xeon).", "BLYP relaxation, unconverged (8 atoms, 98 k-points, 30 steps): 81 s on 4 vCPUs (Intel Xeon).", "BLYP relaxation, 2 runs (8 atoms): 3 s (36 k-points, 2 steps) and 15 s (200 k-points, 3 steps) on 4 vCPUs (Intel Xeon).", "BLYP single point with band energies, 2 runs (8 atoms, 36 k-points): 4 s (bands at 11 k-points) and 6 s (bands at 43 k-points) on 4 vCPUs (Intel Xeon).", "Together these used 7.6 vCPU-minutes."]}}